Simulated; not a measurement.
{"formula": "Rb3CaMn2Cl9", "space_group": "P-3m1", "property": "orbital make-up of the electronic states", "method": {"name": "r²SCAN+U+rVV10 (U = 1.7 eV on Mn), with Löwdin's projections of the states", "program": "our DFT code", "known_error": "In our tests on eleven compounds of Cr to Ni, VASP's U, which acts on other orbitals than our DFT code's, gave the d states 1 to 9 points more of the valence edge, in one made the lowest empty state another band's, and moved the d states' centre up by up to 0.4 eV and the anion's p down by up to 0.6 in the five where those were compared, while another choice of orbitals often changes a share by 10 to 60% of itself."}, "notes": ["Our DFT code projects the states on free atoms' orbitals, made orthogonal by Löwdin's method, and our own script averages over energy, so counts and shares are approximate.", "A shell's centre is the mean energy of the middle 80% of its filled states, over all its element's atoms, and its marks are the means around their 10% and 90% points. Its count includes its share of the bonds, so a formally empty shell has one too.", "Energies are from the valence-band top, and states are counted down to −12 eV, or −17 for Rb 4p and Cl 3p. A shell may have gaps between its marks, so its centre is a mean and needn't be a level. Weight in a distant band can pull a mark far out, and the centre too.", "The U lowers the filled states of the shell that it acts on and raises the empty ones, so these figures depend on its size.", "The shares of the highest filled and the lowest empty state are means over any states that are degenerate with them. Those within 0.3 eV can differ, since a flatter band nearby can outweigh that state.", "The rest of the states lies in shells that aren't named, such as most elements' outer s, or in no orbital, as between the atoms. Most metals' empty p shells aren't projected on, so their neighbours' counts and shares take in part of that weight.", "The empty d shell of Ca is projected on for the shares, and not for the counts.", "The d shell of Ca is wide enough to take in part of the neighbours' states, so its weight in the filled states can be too high.", "These states are calculated without spin–orbit coupling, which would split Rb 4p.", "The remaining notes are on the crystal's structure and ground state.", "In our tests on five chlorides and bromides, the gap in r²SCAN with a U was up to 1.5 eV too narrow.", "r²SCAN+U+rVV10 can choose the wrong magnetic order, or give one to a crystal that really has none."], "structure": {"cell": {"a": 7.247, "c": 8.896}, "sites": [["Rb", "1a", 0, 0, 0], ["Rb", "2d", "1/3", "2/3", 0.3282], ["Ca", "1b", 0, 0, 0.5], ["Mn", "2d", "1/3", "2/3", 0.8398], ["Cl", "3e", 0.5, 0, 0], ["Cl", "6i", 0.1717, 0.8283, 0.6749]], "relaxed_in": "r²SCAN+U+rVV10 (U = 1.7 eV on Mn)", "starting_structure": "a calculated one from the Alexandria database"}, "values": {"filled_shells": {"Rb 4p": {"electrons_per_atom": 6.0, "centre_eV": -9.14, "lower_mark_eV": -9.2, "upper_mark_eV": -9.1}, "Mn 3d": {"electrons_per_atom": 5.2, "centre_eV": -2.39, "lower_mark_eV": -3.8, "upper_mark_eV": -0.3}, "Cl 3p": {"electrons_per_atom": 5.7, "centre_eV": -1.78, "lower_mark_eV": -3.4, "upper_mark_eV": -0.7}}, "shares_within_0.3_eV_of_the_valence_band_top_percent": {"Cl 3p": 56, "Mn 3d": 39, "Ca 3d": 1, "the rest": 4}, "shares_within_0.3_eV_of_the_conduction_band_bottom_percent": {"Mn 3d": 88, "Ca 3d": 3, "Cl 3p": 2, "the rest": 7}, "shares_of_the_highest_filled_state_percent": {"Cl 3p": 59, "Mn 3d": 37, "Ca 3d": 1, "the rest": 2}, "shares_of_the_lowest_empty_state_percent": {"Mn 3d": 84, "Ca 3d": 6, "Cl 3p": 1, "the rest": 9}}, "ground_state": {"method": "r²SCAN+U+rVV10", "program": "our DFT code", "energy_above_hull_meV_per_atom": 7, "magnetic_order": "antiferromagnetic"}, "notes_on_the_results": {"notes": ["The highest energy at which Rb 4p holds most of the states is −9.03 eV, and the next band begins 4.45 eV above that."]}, "run_times": {"this_property": ["Our DFT code, r²SCAN+U+rVV10 single point with density of states, 2 runs (15 atoms, 48 k-points, 567-point k-mesh for the density of states, spin-polarised): 42 to 45 s each on 16 vCPUs (AMD EPYC).", "Of these, the runs added for the analysis of the shells (methods run: r²SCAN+U+rVV10) used 11 vCPU-minutes.", "Of these, the runs added for the analysis of the band edges (methods run: r²SCAN+U+rVV10) used 12 vCPU-minutes.", "A calculation may also rest on runs that weren't added for it."]}}